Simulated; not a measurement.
{"film": "amorphous In–Ga–Zn oxide (In:Ga:Zn = 10:1:1)", "defect": "one H in an oxygen vacancy", "method": "Plane-wave PAW DFT in VASP 6.6.1, with the potentials In_d, Ga_d_GW, Zn, O and H, at 450 eV, in a periodic amorphous cell of about 72 metal atoms, made self-consistent at the one k-point (¼, ¼, ¼). Each run begins with a rough one in PBEsol, which in a charged cell gives a BRMIX warning, as it starts from neutral atoms. Every run is a single point at a structure that r²SCAN relaxed in our DFT code, in a cell that a learned potential had quenched. A defect's structure is a minimum from a search about one site. It needn't be the lowest there, nor its charge the stable one. The cell has one defect for about 100 O, and a uniform background cancels any charge. Its O are matched to the perfect film's by the least movement, which also names any vacant site, and a distance from the defect is from the nearest of that site and its H. r²SCAN and LAK are meta-GGAs, and HSE06 is a screened hybrid. A quadrupole coupling, as NMR sees it, is C_Q = eQV_zz/h, where V_zz is the largest principal value in size of the electric field gradient at the nucleus, with the atoms at rest and no spin. η is that tensor's asymmetry, from 0 to 1, and near 1 the sign of C_Q means little. Q is 2.85783 for ²H, −25.58 for ¹⁷O, 772 for ¹¹⁵In, 107 for ⁷¹Ga and 122 for ⁶⁷Zn, in mb (Pyykkö, Mol. Phys. 116, 1328, 2018), the last good to 8%. The cores are frozen, so their polarisation is left out. The atoms described are any H, any hydroxyl's O, the nearest metal to any H on metal and, where electrons are trapped, the nearby metal or pair of metals whose spheres gain most s electrons in r²SCAN. Beside an H, those must also match the metals that hold the electrons in our DFT code. If that leaves no O or no metal, the most changed one is added, which is that within 4 Å whose 1s level the defect moves most, up or down. In, Ga and Zn count as bonded to O within 2.65, 2.35 and 2.5 Å, and to H within 2.45, 2.2 and 2.25, and H to O within 1.3.", "film's_making": "The film is modelled by 7 cubic, periodic and stoichiometric cells of 177 atoms, with no surface and no hydrogen of their own. A learned potential cooled each from a melt, at 30 K/ps from 1,900 to 700 K, at no pressure. Most compositions were cooled more slowly, but those like this one then tend to crystallise. 1 more of this film's cells was dropped for beginning to crystallise. r²SCAN relaxed the cells to zero pressure, though a cube keeps a shear stress of about 1 GPa, and aged them: it put a vacancy (neutral, and +2) or a proton at each O, or a hydride beside each metal atom, relaxed, undid that and relaxed again, and kept any form that was over 0.04 eV lower with no O–O or metal–metal bond. A wider search can still find lower ones. A sputtered or ALD film isn't made so, and its structure may differ.", "known_errors": "Against PySCF's r²SCAN with all electrons in 11 small molecules, the gradients at In, Ga and Zn were on average 10 to 12% too small with the usual potentials, and 2 to 4% with semicore ones, which free the next s and p shells. With either they were about 4% too small at O, and 3% too large at H. In four cells of amorphous InGaZnO₄, semicore potentials raised In's by 10%, Ga's by 9% and Zn's by 4%. No value here is corrected for that. In five defects' cells with the usual potentials, a cutoff of 600 eV or four k-points moved an element's in r²SCAN by under 1% on average. No larger cell was tried, and no second code has repeated a film.", "lab_check": "Against seven measured couplings of Zn, Ga and O in crystalline oxides and hydroxides, r²SCAN's median miss was 20%, which misses our bar of 15%, LAK's 20% and HSE06's 18%. r²SCAN's were 20 to 26% too small at three Ga, 43% at the one Zn, and up to 17% too large at three O. With semicore potentials, which we tried afterwards, its median miss was 18%. We found none at In or H, or in a film.", "series": "Quadrupole couplings: single H atoms in oxygen vacancies in amorphous In–Ga–Zn oxide (In:Ga:Zn = 10:1:1)", "cell": {"name": "cell 3, site 150", "atoms_with_no_defect": "In60 Ga6 Zn6 O105", "side_Å": 13.24, "film's_density_g/cm³": 6.57}, "charge": "−1", "hydrogen_is": "H on metal", "metals_about_the_vacant_site_in_the_perfect_film": "In3Zn", "atoms_within_4_Å_of_the_defect_or_described_below,_by_their_numbers_in_this_cell,_xyz_in_Å": "the vacant site: 1.68 -0.55 3.13; H 176: 0.00 0.00 0.00; In 26: 1.07 -1.17 1.72; In 13: -1.61 0.89 0.17; Zn 70: 0.25 -0.20 -1.85; In 53: 2.70 -1.92 4.08; O 78: 1.68 0.86 1.52; In 21: 1.19 1.63 3.40; O 82: -1.75 -0.66 -1.60; O 147: -0.56 0.65 3.90; O 156: 2.50 0.24 -1.38; O 121: 2.84 1.54 4.73; O 118: 0.67 2.59 -1.42; O 124: -0.86 2.66 1.18; O 127: -0.79 -2.09 2.18; O 110: 0.89 -2.05 -2.11; O 141: 1.62 -3.67 3.35; O 76: 4.06 -2.55 2.47; O 74: 1.86 -2.55 0.40; In 19: 1.34 2.88 0.57; O 166: 1.73 -1.63 6.24; O 140: 4.67 0.56 2.08; O 153: -2.86 0.17 1.77; In 41: -1.70 -1.03 3.76; O 146: -2.71 1.91 -1.29; O 98: 0.77 0.80 -3.52; In 30: 4.23 2.35 3.14; In 9: 0.61 -3.77 -0.75; O 97: -1.02 -2.71 4.94; O 158: 2.33 3.31 2.46; Ga 61: 4.16 0.80 5.96", "about_this_form": ["A wider search in r²SCAN has since found a lower form at this site and charge.", "In r²SCAN this form's highest filled level lies over the conduction edge or within 0.3 eV of it, so in a larger cell the band may take its electrons.", "Its H is bonded as at charge +1, and metals nearby trap the two further electrons. Except in Ga-rich films with no In, such forms nearly always lie over their site's form at +1 in HSE06, even with the Fermi level at the conduction edge."], "nuclei": [{"nucleus": "²H of atom 176", "is": "an H on metal", "neighbours_(and_how_many_O_each_metal_has)": "In at 1.85 Å (4 O), Zn at 1.87 Å (4 O), In at 2.34 Å (3 O); nearest O at 2.42 and 2.47 Å", "C_Q_MHz": {"r²SCAN": -0.036, "LAK": -0.038, "HSE06": -0.038}, "η": {"r²SCAN": 0.87, "LAK": 0.88, "HSE06": 0.81}}, {"nucleus": "¹⁷O of atom 127", "is": "the most changed O within 4 Å", "neighbours_(and_how_many_O_each_metal_has)": "Zn at 1.96 Å (5 O), In at 2.11 Å (6 O), In at 2.13 Å (3 O)", "from_the_defect_Å": 3.06, "in_the_perfect_film": "Zn at 1.95 Å (5 O), In at 2.10 Å (4 O), In at 2.12 Å (6 O), In at 2.43 Å (6 O)", "moved_from_there_Å": 0.25, "in_the_perfect_film_in_r²SCAN": {"C_Q_MHz": 3.15, "η": 0.77}, "C_Q_MHz": {"r²SCAN": 4.6, "LAK": 4.25, "HSE06": 4.76}, "η": {"r²SCAN": 0.84, "LAK": 0.86, "HSE06": 0.79}}, {"nucleus": "¹¹⁵In of atom 13", "is": "the nearest metal to an H on metal", "neighbours": "O at 2.10, 2.16, 2.17 and 2.36 Å; H at 1.85 Å; nearest metal Zn at 2.96 Å", "from_the_defect_Å": 1.85, "in_the_perfect_film": "O at 2.10, 2.11, 2.14, 2.16 and 2.26 Å; nearest metal Zn at 3.00 Å", "moved_from_there_Å": 0.06, "in_the_perfect_film_in_r²SCAN": {"C_Q_MHz": -97, "η": 0.51}, "C_Q_MHz": {"r²SCAN": -133, "LAK": -136, "HSE06": -139}, "η": {"r²SCAN": 0.67, "LAK": 0.65, "HSE06": 0.68}}, {"nucleus": "¹¹⁵In of atom 53", "is": "a metal with a share of the trapped electrons", "neighbours": "O at 2.17, 2.19, 2.20 and 2.39 Å; nearest metal In at 2.97 Å", "from_the_defect_Å": 1.95, "in_the_perfect_film": "O at 2.05, 2.13, 2.15, 2.15 and 2.29 Å; nearest metal Zn at 2.98 Å", "moved_from_there_Å": 0.11, "s_electrons_gained_in_r²SCAN": 0.15, "in_the_perfect_film_in_r²SCAN": {"C_Q_MHz": -269, "η": 0.93}, "C_Q_MHz": {"r²SCAN": -230, "LAK": -245, "HSE06": -253}, "η": {"r²SCAN": 0.76, "LAK": 0.69, "HSE06": 0.73}}, {"nucleus": "¹¹⁵In of atom 26", "is": "a metal with a share of the trapped electrons", "neighbours": "O at 2.07, 2.13 and 2.13 Å; H at 2.34 Å; nearest metal In at 2.97 Å", "from_the_defect_Å": 1.66, "in_the_perfect_film": "O at 2.03, 2.05, 2.08 and 2.10 Å; nearest metal In at 3.37 Å", "moved_from_there_Å": 0.43, "s_electrons_gained_in_r²SCAN": 0.06, "in_the_perfect_film_in_r²SCAN": {"C_Q_MHz": -113, "η": 0.87}, "C_Q_MHz": {"r²SCAN": 214, "LAK": 202, "HSE06": 219}, "η": {"r²SCAN": 0.86, "LAK": 0.91, "HSE06": 0.89}}], "other_atoms_within_4_Å": {"columns": "the atom (and its neighbours), its distance from the defect in Å, C_Q in MHz in the perfect film in r²SCAN, the same here in r²SCAN, LAK and HSE06, and η here in r²SCAN", "rows": ["Zn 70 (4 O and 1 H, was 5 O) 1.87 -8.2 12.3 12.5 12.5 0.69", "O 78 (In3, was In3Zn) 2.15 -2.58 4.83 4.50 4.95 0.52", "In 21 (5 O) 2.26 285 295 292 311 0.29", "O 82 (In3Zn) 2.47 -2.72 3.02 2.80 3.16 0.58", "O 147 (In3) 2.66 3.70 5.01 4.49 5.36 0.72", "O 156 (In3Zn) 2.86 2.85 2.14 1.92 2.35 0.89", "O 121 (In3Ga) 2.88 -2.73 -3.21 -3.03 -3.38 0.56", "O 118 (In3) 3.03 3.15 2.80 2.59 2.97 0.35", "O 124 (In2Ga) 3.03 3.66 4.32 4.05 4.52 0.43", "O 110 (In2Zn2) 3.07 -1.14 1.09 0.98 1.18 0.82", "O 141 (In3Zn) 3.13 2.71 -2.30 -2.19 2.53 0.99", "O 76 (In3) 3.18 5.73 5.16 4.73 5.54 0.84", "O 74 (In3) 3.19 -2.84 -3.35 -3.12 -3.47 0.59", "In 19 (6 O) 3.23 -339 -182 -179 -191 0.30", "O 166 (In4) 3.29 -2.77 -2.48 -2.34 -2.57 0.59", "O 140 (In3) 3.36 5.84 5.87 5.52 6.16 0.39", "O 153 (In3Ga) 3.37 3.60 3.79 3.68 3.88 0.26", "In 41 (6 O) 3.47 -273 232 230 248 0.96", "O 146 (In3) 3.56 -4.75 -5.07 -4.79 -5.31 0.78", "O 98 (In3Zn) 3.69 -1.49 1.45 1.38 1.47 0.85", "In 30 (6 O) 3.87 -233 -231 -229 -245 0.18", "In 9 (5 O) 3.89 161 121 121 129 0.94", "O 97 (In4) 3.90 -1.82 1.62 1.49 1.71 0.83", "O 158 (In4, was In3) 3.98 4.52 2.31 2.15 2.47 0.63", "Ga 61 (5 O) 3.99 14.8 16.4 16.5 16.8 0.13"]}, "run_times": ["r²SCAN ground state, with core levels and field gradients, in VASP, 2 runs (177 atoms): 698 to 732 s each on 16 vCPUs (AMD EPYC).", "LAK ground state, with core levels and field gradients, in VASP (177 atoms): 575 s on 16 vCPUs (AMD EPYC).", "HSE06 ground state, with core levels and field gradients, in VASP (177 atoms): 3,572 s on 16 vCPUs (AMD EPYC)."]}